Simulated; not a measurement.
{"formula": "K2U3O8(TeO3)2", "space_group": "P-1", "property": "quasiparticle band gap", "method": {"name": "G₀W₀ from r²SCAN with the DFT code's correction for the incomplete basis, without phonons or spin–orbit coupling, but for the values that name the coupling", "program": "The DFT code, with the basis correction from", "known_error": "In our tests on 2 compounds of Ce, G₀W₀ from r²SCAN with the basis correction and the self-energy's diagonal alone was 0.5 eV (382%) wider than the one measured band gap, of 0.13 eV. It lay 0.07 eV below one measured optical gap (2%), which an exciton can lower. Spin–orbit coupling was included in those tests. No compound of uranium was in those tests."}, "notes": ["For the gap with spin–orbit coupling, each band edge is moved as the coupling moves it in r²SCAN.", "Excitons absorb light below this gap: by some tens of meV in a covalent semiconductor, by up to several tenths of an eV in an oxide, and by 1 to 4 eV where molecular ions or separate groups, such as NO₂⁻ or VO₄³⁻, hold them.", "Coordinates of k are in the reciprocal axes of the conventional cell."], "caution": "Some of these results are doubtful; see the notes after them.", "values": {"band_gap_eV": 4.15, "gap_type": "indirect, but nearly direct", "valence_top_at": "Γ", "conduction_bottom_at": "zone-boundary point k = (0, 0.5, −0.5)", "least_direct_gap_eV": 4.18, "least_direct_gap_at": "Γ", "numerical_error_eV": 0.25, "quasiparticle_weight_at_valence_top": 0.74, "quasiparticle_weight_at_conduction_bottom": 0.7, "gap_between_the_same_states_in_r²SCAN_eV": 2.3, "gap_between_the_same_states_with_bare_exchange_eV": 15.9, "band_gap_with_spin_orbit_eV": 3.8, "least_direct_gap_with_spin_orbit_eV": 3.83}, "structure": {"cell": {"a": 6.918, "b": 7.005, "c": 7.995, "alpha": 101.92, "beta": 104.01, "gamma": 99.18}, "sites": [["K", "2i", 0.3973, 0.704, 0.8398], ["U", "1a", 0, 0, 0], ["U", "2i", 0.1673, 0.6015, 0.2377], ["Te", "2i", 0.3168, 0.1616, 0.4863], ["O", "2i", 0.0095, 0.681, 0.9758], ["O", "2i", 0.0513, 0.3971, 0.675], ["O", "2i", 0.1908, 0.9606, 0.2715], ["O", "2i", 0.2344, 0.0354, 0.933], ["O", "2i", 0.2637, 0.3575, 0.3646], ["O", "2i", 0.397, 0.6105, 0.1611], ["O", "2i", 0.4093, 0.8082, 0.5184]], "relaxed_in": "r²SCAN", "starting_structure": "a measured one from the Crystallography Open Database"}, "ground_state": {"method": "r²SCAN", "program": "dft", "energy_above_hull_meV_per_atom": 0, "band_gap_eV": 2.24, "band_gap_with_spin_orbit_eV": 1.89, "magnetic_order": "none"}, "notes_on_the_results": {"notes": ["Other k-points, in another valley or along a flat band, lie so near an edge in energy that whether the gap is direct is too close to tell. Taken at face value, the valence band is 0.05 eV lower at a point near k = (0, 0.17, 0.2) than at Γ, and the conduction band is 0.01 eV higher at the zone-boundary point k = (0.5, −0.5, 0) than at the zone-boundary point k = (0, 0.5, −0.5).", "In r²SCAN the conduction-band bottom is at Γ, where G₀W₀'s band is too near its own bottom to tell which is lower.", "In r²SCAN, G₀W₀'s two edge states lie 0.06 eV farther apart than r²SCAN's own band edges.", "On 16 k-points, with the screening and the empty bands cut off at 100 eV, G₀W₀'s gap is an unconverged 4.43 eV between the final edge states. Extrapolating the mesh, from 8 and 16 points, changes that by −0.04 eV. The DFT code's own correction for the incomplete basis, taken from two further runs on that finer mesh, one without it and one with it and with the program's own choice of bands and screening cutoff, changes it by −0.25 eV. The numerical error is about ±0.25 eV, mostly from the basis. The basis's share of that error isn't measured for this crystal, but is taken as 40% of the correction, and at least 0.25 eV.", "The compact f levels of uranium converge very slowly with the basis in GW, so where they form a band edge, the gap rests on the DFT code's correction for that basis, and may be off by a few tenths of an eV. Its accuracy isn't established for uranium, where the error may be larger.", "An empty f level of uranium may form the conduction bottom.", "As is usual, this G₀W₀ takes only the self-energy's diagonal, and linearises the quasiparticle equation. The weights Z are from the runs without the basis correction.", "The DFT code gives the quasiparticle levels and their correction for the basis, and our own scripts extrapolate them in k-points and interpolate them onto a denser mesh of k-points."]}, "run_times": {"this_property": ["G₀W₀@r²SCAN quasiparticle energies with their ground state, 2 runs (21 atoms, 903 bands, 100 eV screening cutoff): 85 s (8 k-points) and 2.2 min (16 k-points) on 16 vCPUs (Intel Xeon).", "r²SCAN single point with band energies (21 atoms, 36 k-points, bands at 6 k-points): 10 s on 16 vCPUs (Intel Xeon).", "G₀W₀@r²SCAN quasiparticle energies without the basis correction, with their ground state (21 atoms, 16 k-points, 903 bands, 100 eV screening cutoff): 61 s on 16 vCPUs (Intel Xeon).", "G₀W₀@r²SCAN quasiparticle energies with the basis correction, with their ground state (21 atoms, 16 k-points, 598 bands, 100 eV screening cutoff): 65 s on 16 vCPUs (Intel Xeon).", "r²SCAN+SOC single point with band energies (21 atoms, 36 k-points, with a search for the band edges over many further k-points): 41 s on 16 vCPUs (Intel Xeon).", "Together these used 1.8 vCPU-hours."]}}